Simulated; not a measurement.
{"formula": "Sc2Fe3Ga4", "space_group": "Fmmm", "property": "magnetic ground state among collinear orders", "method": {"name": "r²SCAN", "program": "dft", "known_error": "On metals of V to Ni other than oxides and halides in our tests, it told rightly whether a magnet has a net moment or is an antiferromagnet in 82 of 96, made strong magnets' net moments 14% too large on average, and gave moments to 13 of 22 that have no magnetic order. Its competing phases and elements may have used any of our builds. Put on one zero, their energies agreed within 0.13 meV per atom in nine of ten, but about one magnetic run in fifty ended in another state."}, "notes": ["The moments are spins alone, and a site's is that within a sphere whose radius is about 0.4 of its atom's shortest bond.", "A label such as Fe1 counts that element's sites, in the structure's order.", "Moments that are too large can reverse the polarisation's sign, as they do in iron.", "r²SCAN puts the magnetic metals Cr, Fe and Co too low in energy beside many of their compounds, so one that has been made can seem unstable, most of all where that element is among its competing phases.", "In our tests r²SCAN made most magnetic metals' net moments too large, a few by over half. A weak moment can be several times too large, and even a large one may not be real."], "caution": "Some of these results are doubtful; see the notes after them.", "values": {"magnetic_order": "ferromagnetic", "kind_of_order_is_decided_in_this_method": true, "net_moment_μB_per_formula_unit": 5.17, "magnetisation_T": 0.43, "site_moments_μB": {"Sc": -0.44, "Fe1": 2.58, "Fe2": 2.31, "Ga": -0.05}, "spin_polarisation_at_fermi_level_percent": -30, "list_of_orders": [{"order": "parallel spins", "energy_meV_per_magnetic_atom": 0}, {"order": "spins opposed in none of the Fe1–Fe2 pairs at 2.52 Å, none of the Fe2–Fe2 pairs at 2.54 Å and all at 6.26 Å", "energy_meV_per_magnetic_atom": 5.7}, {"order": "spins opposed in half of the Fe1–Fe2 pairs at 2.52 Å, none of the Fe2–Fe2 pairs at 2.54 Å and all at 6.26 Å", "energy_meV_per_magnetic_atom": 154}, {"order": "spins opposed in all of the Fe1–Fe2 pairs at 2.52 Å, none of the Fe2–Fe2 pairs at 2.54 Å and all at 6.26 Å", "energy_meV_per_magnetic_atom": 291}]}, "structure": {"cell": {"a": 5.084, "b": 8.693, "c": 12.535}, "sites": [["Sc", "8i", 0, 0, 0.3773], ["Fe", "4a", 0, 0, 0], ["Fe", "8e", 0.25, 0.25, 0], ["Ga", "16m", 0, 0.1684, 0.1657]], "relaxed_in": "r²SCAN", "starting_structure": "a calculated one from the Alexandria database"}, "ground_state": {"method": "r²SCAN", "program": "dft", "energy_above_hull_meV_per_atom": 61}, "notes_on_the_results": {"notes": ["By their coarse meshes of k-points, the list's energies can be several meV off.", "The polarisation is averaged over about 0.1 eV, and is negative since it favours the minority spin.", "The opposed moments on Sc are too small to count in the order's name, and over 0.5 μB they would make it ferrimagnetic.", "This is the lowest state found from 18 collinear starts. The list's distances and energies, per Fe, are from rougher runs with fewer k-points, on the structure relaxed from parallel spins. With the two compared states relaxed and with the full k-points, the best other state lies 4.2 meV per Fe higher. The list leaves out further states, from +163 up."]}}